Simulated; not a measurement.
{"material": "amorphous Si₈₅Al₁₅ oxide", "family": "silicate glasses and oxynitrides", "design": {"base": "Si", "second": "Al", "second_percent": 15, "third": null, "third_percent": 0, "fourth": null, "fourth_percent": 0, "nitrogen": 0}, "nominal_atomic_percent": {"Al": 5.13, "O": 65.81, "Si": 29.06}, "method": "One cell of this glass, which learned potentials quenched from the melt and DFT then relaxed. One cell's values scatter about the glass's. Springs kept the hot anions from pairing. So fast a quench leaves more disorder than a real glass has, and the composition may really crystallise or unmix. VASP then calculated the cells in r²SCAN+rVV10 at one k-point, without spin. A cell counts as relaxed if no force is over 0.15 eV/Å. A learned potential proposes how the ions follow a strain or a field, and directions in which it slides are pinned. That can leave one cell's modulus a fifth too high. The moduli are Voigt's averages, an upper bound. Neighbours are counted within 1.32 times the cation's usual distance to its three nearest anions, and their means are over the cations. The mean bond length averages each kind of bond's median. The formation energy is from the elements' crystals and molecules, whose runs had their own cutoff and k-meshes, with no correction. The electrons' responses are plain r²SCAN's. The spectrum is of independent electrons on a finer mesh, with the empty bands raised by HSE06's shift. Tauc's line is fitted where α is 30,000 to 200,000 per cm, and no gap is given where it ends well below the cells' lowest transitions. The index is at 633 nm, from ε∞ in a finite field, with that spectrum's dispersion.", "check_against_measurements": {"summary": "Against measurements on dense films and bulk glasses of oxides and oxynitrides, this method's mean error, and its root-mean-square error in a change, were: density 1% low and 5% (45 cases); Young's modulus 18% low and 21% (29 cases); index 1% high and 3% (34 cases); dielectric constant κ 3% low and 37% (76 cases); Tauc gap 13% low and 23% (31 cases, and 1 with no value). Over amorphous materials of all sorts, they were 1% high and 2% for 50 bond lengths, and 1% high and 13% for 53 coordination numbers. No formation energy or thermal conductivity was compared.", "properties": {"density": {"bar": "met", "least_change_taken_as_resolved": "12%"}, "Young's modulus": {"bar": "missed, with an error in a change of 21% (23% among films), against a bar of 11% and 64% for predicting no change", "least_change_taken_as_resolved": "26%"}, "refractive index": {"bar": "missed, with an error in a change of 4.1% among films, against a bar of 3.5% and 19% for predicting no change", "least_change_taken_as_resolved": "7%"}, "dielectric constant κ": {"bar": "missed, with an error in a change of 37% (45% among films), against a bar of 15% and 90% for predicting no change", "least_change_taken_as_resolved": "57%"}, "Tauc gap": {"bar": "missed, with an error in a change of 23%, against a bar of 9% and 39% for predicting no change", "least_change_taken_as_resolved": "26%"}, "mean bond length": {"bar": "missed, with an error in a change of 2.7% among films, against a bar of 2% and 22% for predicting no change", "least_change_taken_as_resolved": "4%"}, "mean coordination number": {"bar": "missed, with an error in a change of 13% (15% among films), against a bar of 10% and 69% for predicting no change", "least_change_taken_as_resolved": "17%"}}}, "atoms_in_the_cell": {"Al": 4, "O": 64, "Si": 29}, "density_g_per_cm3": 2.244, "youngs_modulus_gpa": 63.238, "mean_coordination": 4.0, "mean_bond_length_angstrom": 1.635, "formation_energy_ev_per_atom": -2.959, "static_dielectric_constant": 4.03, "refractive_index": 1.473, "tauc_gap_ev": 7.255, "bulk_modulus_gpa": 40.303, "shear_modulus_gpa": 25.53, "electronic_dielectric_constant": 2.147, "hse06_gap_between_levels_at_gamma_ev": 6.561, "failures": [], "structure_from_the_learned_potential": {"cubic_cell_side_angstrom": 11.324, "positions_angstrom": {"Al": [[7.165, 5.595, 5.31], [4.258, 9.992, 8.127], [3.942, 5.401, 6.15], [8.25, 8.244, 5.669]], "O": [[7.534, 3.393, 7.951], [10.468, 7.252, 2.141], [9.916, 4.54, 8.272], [0.061, 9.201, 7.362], [5.847, 8.77, 0.52], [8.149, 0.452, 3.747], [0.67, 7.671, 11.321], [8.783, 8.454, 7.266], [4.55, 10.616, 2.911], [1.182, 11.202, 5.962], [9.959, 2.366, 3.203], [2.854, 1.735, 7.065], [10.12, 5.78, 0.006], [10.396, 11.313, 10.47], [8.279, 4.625, 1.515], [8.508, 3.876, 10.359], [6.706, 7.33, 5.717], [7.527, 9.639, 2.279], [4.639, 1.937, 2.373], [3.23, 4.318, 2.461], [2.533, 9.984, 7.882], [0.318, 0.284, 8.273], [3.402, 0.436, 4.864], [3.718, 5.887, 7.815], [8.971, 10.901, 8.64], [9.966, 8.631, 9.518], [8.069, 9.956, 11.047], [6.882, 5.38, 3.642], [5.785, 4.703, 6.174], [1.459, 1.421, 10.71], [9.694, 2.091, 8.813], [6.091, 0.063, 0.975], [2.65, 4.453, 5.646], [3.749, 1.415, 9.516], [7.267, 2.866, 3.204], [0.423, 8.04, 4.298], [2.439, 6.736, 3.192], [8.745, 1.457, 1.363], [6.124, 5.536, 8.553], [2.764, 9.198, 4.325], [10.499, 3.31, 0.692], [9.855, 9.633, 3.311], [4.645, 9.781, 9.778], [0.93, 4.545, 3.69], [3.223, 8.457, 0.278], [4.784, 7.162, 10.04], [7.722, 9.68, 4.944], [1.069, 5.513, 1.332], [0.04, 0.841, 1.428], [8.682, 5.362, 6.134], [1.496, 8.975, 2.133], [4.975, 9.536, 5.39], [5.01, 2.971, 7.914], [10.706, 6.739, 7.444], [1.316, 2.324, 5.063], [9.225, 7.394, 4.509], [4.928, 0.188, 7.583], [5.04, 8.16, 7.586], [11.285, 4.506, 6.068], [4.227, 6.901, 5.322], [1.237, 10.182, 11.21], [3.543, 2.993, 0.257], [3.506, 0.399, 0.659], [5.67, 4.179, 1.552]], "Si": [[1.82, 8.198, 3.516], [0.531, 0.264, 0.01], [8.33, 10.179, 3.58], [2.186, 1.131, 5.715], [10.205, 0.617, 8.852], [8.877, 3.496, 8.843], [4.707, 0.429, 1.764], [1.692, 8.79, 0.557], [4.27, 3.376, 1.669], [11.228, 6.554, 0.89], [5.205, 8.007, 5.893], [8.414, 1.79, 2.958], [9.328, 4.408, 0.319], [9.217, 9.977, 9.964], [10.22, 8.213, 7.888], [6.876, 9.96, 0.866], [3.077, 1.578, 10.935], [1.205, 3.958, 5.177], [1.086, 10.431, 7.377], [4.618, 8.582, 10.809], [7.009, 4.315, 2.476], [4.191, 1.56, 7.973], [10.302, 8.067, 3.547], [6.115, 4.12, 7.707], [4.904, 6.648, 8.541], [10.128, 5.318, 6.87], [3.922, 10.308, 4.377], [10.28, 2.026, 1.633], [1.941, 5.273, 2.674]]}}, "structure_relaxed_by_dft": {"cubic_cell_side_angstrom": 11.294, "positions_angstrom": {"Al": [[7.14, 5.587, 5.289], [4.266, 9.962, 8.11], [3.92, 5.382, 6.129], [8.23, 8.219, 5.679]], "O": [[7.503, 3.361, 7.916], [10.438, 7.238, 2.127], [9.877, 4.52, 8.254], [0.057, 9.165, 7.343], [5.837, 8.729, 0.546], [8.147, 0.474, 3.774], [0.663, 7.666, 11.279], [8.75, 8.391, 7.285], [4.541, 10.585, 2.891], [1.163, 11.159, 5.928], [9.943, 2.394, 3.205], [2.828, 1.72, 7.038], [10.085, 5.77, 11.276], [10.368, 11.283, 10.45], [8.273, 4.618, 1.515], [8.465, 3.848, 10.333], [6.688, 7.31, 5.709], [7.494, 9.636, 2.314], [4.631, 1.942, 2.362], [3.22, 4.305, 2.449], [2.544, 9.947, 7.84], [0.324, 0.275, 8.249], [3.393, 0.442, 4.84], [3.707, 5.856, 7.797], [8.949, 10.847, 8.62], [9.96, 8.591, 9.519], [8.057, 9.911, 11.043], [6.854, 5.408, 3.617], [5.763, 4.69, 6.139], [1.441, 1.443, 10.675], [9.662, 2.072, 8.787], [6.074, 0.07, 0.956], [2.637, 4.434, 5.61], [3.735, 1.389, 9.479], [7.246, 2.887, 3.215], [0.42, 8.005, 4.296], [2.439, 6.723, 3.177], [8.718, 1.459, 1.381], [6.119, 5.522, 8.515], [2.761, 9.177, 4.321], [10.476, 3.296, 0.674], [9.839, 9.619, 3.305], [4.647, 9.748, 9.76], [0.913, 4.544, 3.664], [3.218, 8.433, 0.294], [4.769, 7.128, 10.023], [7.732, 9.674, 4.979], [1.069, 5.505, 1.308], [0.049, 0.838, 1.443], [8.652, 5.342, 6.112], [1.477, 8.964, 2.133], [4.978, 9.513, 5.371], [4.972, 2.971, 7.884], [10.694, 6.705, 7.425], [1.302, 2.308, 5.013], [9.189, 7.381, 4.5], [4.928, 0.184, 7.545], [5.024, 8.138, 7.572], [11.243, 4.468, 6.048], [4.206, 6.886, 5.314], [1.246, 10.168, 11.169], [3.55, 2.998, 0.231], [3.479, 0.406, 0.658], [5.664, 4.183, 1.531]], "Si": [[1.815, 8.181, 3.512], [0.535, 0.275, 0.016], [8.32, 10.171, 3.602], [2.168, 1.121, 5.683], [10.177, 0.602, 8.825], [8.84, 3.47, 8.816], [4.692, 0.435, 1.75], [1.686, 8.777, 0.556], [4.265, 3.377, 1.649], [11.193, 6.542, 0.869], [5.19, 7.986, 5.88], [8.397, 1.811, 2.978], [9.303, 4.394, 0.306], [9.197, 9.935, 9.954], [10.202, 8.171, 7.89], [6.858, 9.932, 0.886], [3.062, 1.584, 10.892], [1.189, 3.939, 5.144], [1.089, 10.39, 7.349], [4.613, 8.551, 10.796], [6.993, 4.327, 2.464], [4.173, 1.548, 7.938], [10.273, 8.046, 3.536], [6.092, 4.102, 7.673], [4.89, 6.626, 8.522], [10.097, 5.293, 6.851], [3.921, 10.285, 4.36], [10.258, 2.027, 1.638], [1.934, 5.266, 2.652]]}}, "run_times": ["melt and quench on the learned potential PET-MAD-S 1.6 (with VASP's single points, to correct its pressure), 4 runs (97 to 102 atoms): 5,007 to 5,556 s each on 4 vCPUs (AMD EPYC).", "r²SCAN+rVV10 relaxation in VASP, 6 runs (97 to 102 atoms): 191 to 400 s each on 16 vCPUs (AMD EPYC, Intel Xeon).", "r²SCAN response to a field in VASP, 4 runs (97 to 102 atoms): 709 to 927 s each on 16 vCPUs (AMD EPYC, Intel Xeon).", "r²SCAN+rVV10 force constants in VASP, 4 runs (97 to 102 atoms): 413 to 784 s each on 16 vCPUs (AMD EPYC, Intel Xeon).", "r²SCAN+rVV10 elastic constants in VASP, 6 runs (97 to 102 atoms): 454 to 1,148 s each on 16 vCPUs (AMD EPYC, Intel Xeon).", "HSE06 levels in VASP, 4 runs (97 to 102 atoms): 81 to 132 s each on 16 vCPUs (AMD EPYC, Intel Xeon).", "r²SCAN optical spectrum in VASP, 4 runs (97 to 102 atoms): 403 to 768 s each on 16 vCPUs (AMD EPYC, Intel Xeon).", "r²SCAN response to a field in VASP (again, by damped steps, as the Born charges had missed their sum rule) (97 atoms): 1,264 s on 16 vCPUs (AMD EPYC).", "melt and quench on the learned potential PET-MAD-S 1.6, 2 runs (102 atoms): 7,763 to 7,839 s each on 4 vCPUs (AMD EPYC)."]}